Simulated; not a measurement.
{"formula": "C4H4N8", "space_group": "P2_1/c", "property": "spin–orbit splittings at the band edges", "method": {"name": "r²SCAN with spin–orbit coupling", "program": "dft", "known_error": "In our tests on 11 semiconductors with no atom heavier than tellurium, r²SCAN's split-off energies were typically 5% under the measured ones (in Carrier and Wei, arXiv:cond-mat/0403409), while its gaps are usually too narrow, and its spin splittings have had only one test against measurement (Sakano et al., arXiv:1205.3005)."}, "notes": ["The bands, and so the gap, were made self-consistent with spin–orbit coupling, with no atom moved.", "The crystal has an inversion, which with time reversal keeps every level twofold, so no band's spins are split.", "Coordinates of k are in the reciprocal axes of the conventional cell.", "The remaining notes are on the crystal's structure and ground state.", "In a crystal of molecules, the gap in r²SCAN+rVV10 was typically 35 to 45% narrower than by G₀W₀ in our tests."], "caution": "The crystal's structure or ground state is in some doubt; see the notes after the results.", "values": {"r²SCAN_gap_without_the_coupling_eV": 2.48, "r²SCAN_gap_with_the_coupling_eV": 2.48, "valence_top_at": "near k = (0.12, 0, −0.17)", "conduction_bottom_at": "zone-boundary point k = (0.5, 0, 0)", "valence_spin_splitting_meV": 0, "valence_spin_splitting_coefficient_α_eV_Å": 0, "conduction_spin_splitting_meV": 0, "conduction_spin_splitting_coefficient_α_eV_Å": 0}, "structure": {"cell": {"a": 7.41, "b": 5.226, "c": 9.199, "beta": 116.48}, "sites": [["C", "4e", 0.1577, 0.2266, 0.1544], ["C", "4e", 0.2799, 0.2159, 0.0791], ["H", "4e", 0.0756, 0.0767, 0.1796], ["H", "4e", 0.3274, 0.0635, 0.0255], ["N", "4e", 0.1492, 0.0257, 0.6998], ["N", "4e", 0.2589, 0.6187, 0.1571], ["N", "4e", 0.3391, 0.0366, 0.5827], ["N", "4e", 0.4622, 0.5794, 0.0291]], "relaxed_in": "r²SCAN+rVV10", "starting_structure": "a measured one from the Crystallography Open Database"}, "ground_state": {"method": "r²SCAN+rVV10", "program": "dft", "energy_above_hull_meV_per_atom": 511, "magnetic_order": "none"}, "notes_on_the_results": {"notes": ["Without the coupling, neither edge is a threefold level that lies clear of the other bands, so no split-off energy is given.", "The remaining notes are on the crystal's structure and ground state.", "Another structure of this formula, a measured one (COD 7205564) in space group P2_1/c too, made of separate C₄H₄N₈ molecules whose atoms are bonded differently, lies 60 meV per atom below the crystal."]}, "run_times": {"this_property": ["r²SCAN single point (32 atoms, 36 k-points): 12 s on 4 vCPUs (Intel Xeon).", "r²SCAN single point (32 atoms, 120 k-points): 18 s on 16 vCPUs (Intel Xeon).", "r²SCAN single point with band energies, 4 runs (32 atoms, 36 k-points): from 3 s (bands at 10 k-points) to 15 s (bands at 89 k-points) on 16 vCPUs, summing to 33 s.", "r²SCAN+SOC single point with band energies (32 atoms, 36 k-points, with a search for the band edges over many further k-points): 26 s on 16 vCPUs (Intel Xeon).", "Together these used 21 vCPU-minutes."]}}